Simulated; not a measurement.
{"formula": "TlBS2", "space_group": "R-3m", "property": "phonon spectrum", "method": {"name": "harmonic phonons by finite displacements in r²SCAN", "program": "The DFT code for the forces and phonopy 4.13 for the interpolation, with our own scripts for the force constants and sums", "known_error": "In our tests of r²SCAN on insulators without moments, the highest optical frequency at Γ, without any longitudinal shift, was typically 1.3% from the measured one (91 crystals) and the entropy at 298 K 1.2% (62), with nine in ten within about 6 and 4%, but one soft polar mode was 30% too low."}, "notes": ["The force constants are from frozen waves at 4 distinct wavevectors, on a superlattice that is at least 16 Å across.", "The LO–TO splitting is from Born charges and ε∞ found by perturbation theory with r²SCAN.", "The optical frequencies at Γ are without the shift of the longitudinal modes.", "The sums over the modes are given whether or not the crystal survives to each temperature, and leave out anharmonicity and thermal expansion.", "An instability between the calculated wavevectors could be missed, as could a weak one to a uniform strain.", "The Debye temperature is that of a Debye spectrum with the same mean frequency, and can lie far from the usual one, which rests on the sound waves.", "The dispersion's lines are in the reciprocal axes of the conventional cell, and run from Γ up to the wave that doubles the primitive cell. A point with * is interpolated, which is least sure for the lowest branches, and can make a real mode imaginary. At ζ = 0 the longitudinal modes have their shift for that direction.", "Wavevectors q are in the reciprocal axes of the conventional cell.", "The vibrations are calculated without spin–orbit coupling, which can shift them with such heavy atoms.", "The remaining notes are on the crystal's structure and ground state.", "The gap in r²SCAN is typically 20 to 30% too narrow, by our tests."], "values": {"has_imaginary_modes": false, "highest_frequency_cm-1": 744, "optical_frequencies_at_gamma_cm-1": [28, 28, 31, 34, 34, 36, 36, 36, 38, 49, 49, 50, 54, 54, 59, 61, 69, 69, 122, 127, 127, 136, 136, 143, 161, 161, 194, 194, 198, 216, 216, 224, 224, 242, 257, 285, 285, 294, 298, 298, 300, 313, 313, 319, 371, 379, 394, 399, 399, 399, 399, 538, 538, 557, 570, 570, 603, 644, 660, 661, 661, 705, 705, 713, 724, 724, 732, 732, 738], "highest_longitudinal_frequency_at_gamma_cm-1": 744, "frequencies_at_zone_boundary_cm-1": {"q = (0, 0, 3/2)": [15, 15, 30, 30, 32, 34, 34, 34, 35, 35, 36, 48, 48, 49, 49, 49, 54, 63, 73, 73, 97, 115, 122, 122, 134, 134, 136, 157, 157, 192, 192, 200, 215, 215, 226, 226, 247, 254, 285, 285, 295, 295, 296, 300, 314, 314, 320, 369, 383, 392, 397, 397, 400, 400, 540, 540, 559, 570, 570, 620, 645, 659, 659, 660, 710, 710, 720, 725, 725, 729, 739, 739], "q = (0, 1/2, 1)": [25, 26, 30, 31, 33, 34, 34, 34, 34, 42, 42, 43, 45, 46, 47, 50, 53, 58, 74, 77, 77, 102, 117, 133, 134, 145, 148, 153, 154, 203, 206, 211, 212, 218, 226, 229, 244, 258, 270, 279, 283, 296, 300, 306, 317, 317, 342, 356, 385, 388, 395, 399, 400, 401, 540, 543, 549, 570, 591, 592, 650, 654, 657, 674, 696, 709, 721, 723, 725, 729, 736, 740], "q = (1/2, 0, 1/2)": [25, 26, 27, 29, 32, 33, 35, 36, 37, 38, 40, 41, 43, 44, 48, 53, 55, 58, 77, 79, 82, 100, 114, 125, 133, 143, 151, 156, 161, 202, 208, 209, 213, 217, 224, 231, 244, 260, 267, 279, 281, 296, 298, 303, 318, 320, 342, 357, 385, 389, 396, 399, 399, 402, 538, 544, 549, 571, 582, 599, 649, 654, 660, 681, 687, 703, 723, 726, 728, 729, 731, 741]}, "dispersion_cm-1": {"(ζ, 0, 0)": {"ζ = 0": [0, 0, 0, 28, 28, 31, 34, 34, 36, 36, 36, 38, 49, 49, 50, 54, 54, 59, 61, 69, 99, 122, 127, 128, 136, 136, 143, 161, 161, 194, 197, 198, 216, 218, 224, 224, 242, 257, 285, 287, 294, 298, 298, 300, 313, 313, 319, 371, 379, 394, 399, 399, 399, 400, 538, 538, 557, 570, 582, 603, 644, 660, 661, 669, 705, 705, 713, 724, 724, 732, 738, 744], "ζ = 3/4*": [22, 24, 28, 29, 32, 33, 33, 35, 37, 38, 38, 41, 46, 48, 49, 51, 54, 60, 73, 77, 92, 106, 117, 118, 136, 139, 149, 156, 162, 186, 201, 208, 216, 216, 226, 229, 250, 253, 276, 285, 286, 296, 298, 298, 315, 320, 330, 364, 384, 391, 396, 398, 400, 401, 539, 541, 554, 571, 575, 611, 646, 658, 660, 666, 703, 707, 721, 723, 727, 730, 736, 739], "ζ = 3/2": [25, 26, 30, 31, 33, 34, 34, 34, 34, 42, 42, 43, 45, 46, 47, 50, 53, 58, 74, 77, 77, 102, 117, 133, 134, 145, 148, 153, 154, 203, 206, 211, 212, 218, 226, 229, 244, 258, 270, 279, 283, 296, 300, 306, 317, 317, 342, 356, 385, 388, 395, 399, 400, 401, 540, 543, 549, 570, 591, 592, 650, 654, 657, 674, 696, 709, 721, 723, 725, 729, 736, 740]}, "(ζ, ζ, 0)": {"ζ = 0": [0, 0, 0, 28, 28, 31, 34, 34, 36, 36, 36, 38, 49, 49, 50, 54, 54, 59, 61, 69, 99, 122, 127, 128, 136, 136, 143, 161, 161, 194, 197, 198, 216, 218, 224, 224, 242, 257, 285, 287, 294, 298, 298, 300, 313, 313, 319, 371, 379, 394, 399, 399, 399, 400, 538, 538, 557, 570, 582, 603, 644, 660, 661, 669, 705, 705, 713, 724, 724, 732, 738, 744], "ζ = 1/3*": [23, 28, 30, 31, 32, 32, 35, 36, 38, 39, 41, 41, 46, 48, 48, 50, 53, 56, 75, 77, 81, 105, 109, 134, 135, 137, 141, 155, 183, 187, 201, 209, 214, 215, 238, 240, 243, 256, 259, 274, 292, 292, 297, 314, 314, 318, 349, 350, 386, 387, 395, 399, 400, 401, 539, 546, 546, 572, 589, 590, 652, 652, 658, 680, 689, 706, 723, 723, 728, 729, 734, 740], "ζ = 1/2": [25, 26, 30, 31, 33, 34, 34, 34, 34, 42, 42, 43, 45, 46, 47, 50, 53, 58, 74, 77, 77, 102, 117, 133, 134, 145, 148, 153, 154, 203, 206, 211, 212, 218, 226, 229, 244, 258, 270, 279, 283, 296, 300, 306, 317, 317, 342, 356, 385, 388, 395, 399, 400, 401, 540, 543, 549, 570, 591, 592, 650, 654, 657, 674, 696, 709, 721, 723, 725, 729, 736, 740]}, "(0, 0, ζ)": {"ζ = 0": [0, 0, 0, 28, 28, 31, 34, 34, 36, 36, 36, 38, 49, 49, 52, 54, 54, 61, 69, 69, 99, 122, 127, 127, 136, 136, 143, 161, 161, 194, 194, 198, 216, 216, 224, 224, 242, 257, 285, 285, 294, 298, 298, 300, 313, 313, 319, 371, 381, 394, 399, 399, 399, 399, 538, 538, 557, 570, 570, 627, 644, 660, 661, 661, 705, 705, 714, 724, 724, 732, 732, 738], "ζ = 3/4*": [11, 11, 27, 27, 32, 33, 34, 34, 36, 36, 36, 38, 49, 49, 52, 52, 53, 61, 72, 72, 98, 117, 124, 124, 135, 135, 140, 159, 159, 193, 193, 200, 215, 215, 225, 225, 244, 256, 285, 285, 295, 296, 296, 300, 313, 313, 320, 370, 382, 393, 398, 398, 400, 400, 539, 539, 558, 570, 570, 623, 644, 660, 660, 660, 708, 708, 717, 724, 724, 734, 736, 736], "ζ = 3/2": [15, 15, 30, 30, 32, 34, 34, 34, 35, 35, 36, 48, 48, 49, 49, 49, 54, 63, 73, 73, 97, 115, 122, 122, 134, 134, 136, 157, 157, 192, 192, 200, 215, 215, 226, 226, 247, 254, 285, 285, 295, 295, 296, 300, 314, 314, 320, 369, 383, 392, 397, 397, 400, 400, 540, 540, 559, 570, 570, 620, 645, 659, 659, 660, 710, 710, 720, 725, 725, 729, 739, 739]}}, "density_of_states": {"bin_width_cm-1": 40, "percent_of_modes": [15, 13, 4, 7, 3, 8, 5, 8, 3, 7, 2, 0, 0, 4, 3, 1, 5, 3, 8]}, "mean_frequency_cm-1": 295, "mean_frequency_by_element_cm-1": {"Tl": 41, "B": 593, "S": 273}, "debye_temperature_of_the_mean_frequency_K": 566, "widest_gap_cm-1": 136, "branch_groups": [{"branches": 48, "range_cm-1": [0, 371], "kinetic_energy_percent": {"S": 58, "Tl": 37}}, {"branches": 6, "range_cm-1": [379, 402], "kinetic_energy_percent": {"S": 93}}, {"branches": 3, "range_cm-1": [538, 559], "kinetic_energy_percent": {"B": 84, "S": 16}}, {"branches": 3, "range_cm-1": [570, 627], "kinetic_energy_percent": {"B": 81, "S": 19}}, {"branches": 12, "range_cm-1": [644, 744], "kinetic_energy_percent": {"B": 86, "S": 14}}], "zero_point_energy_meV_per_atom": 54.9, "vibrational_free_energy_meV_per_atom": {"50 K": 53, "100 K": 48, "200 K": 29, "298 K": 1, "600 K": -121, "1000 K": -340}, "vibrational_entropy_J_per_K_mol_atoms": {"50 K": 6.9, "100 K": 13.4, "200 K": 23.3, "298 K": 30.7, "600 K": 46.1, "1000 K": 58.3}, "isochoric_heat_capacity_J_per_K_mol_atoms": {"50 K": 7.5, "100 K": 11.6, "200 K": 17.1, "298 K": 20.1, "600 K": 23.4, "1000 K": 24.3}, "isochoric_specific_heat_at_298_K_J_per_g_K": 0.288, "mean_on_site_force_constant_N_per_m": {"Tl": 25, "B": 243, "S": 181}, "rms_displacement_along_one_axis_at_298_K_Å": {"Tl": 0.174, "B": 0.115, "S": 0.12}, "rms_displacement_along_one_axis_at_0_K_Å": {"Tl": 0.048, "B": 0.06, "S": 0.053}, "rms_displacement_by_axis_at_298_K_Å": {"Tl": {"c": 0.194, "perpendicular to c": 0.163}, "B": {"c": 0.121, "perpendicular to c": 0.111}, "S": {"c": 0.125, "perpendicular to c": 0.117}}}, "structure": {"cell": {"a": 10.01, "c": 17.75}, "sites": [["Tl", "18h", 0.1338, 0.8662, 0.0919], ["B", "18h", 0.1022, 0.8978, 0.2959], ["S", "18h", 0.1062, 0.8938, 0.7375], ["S", "18h", 0.1256, 0.8744, 0.4056]], "relaxed_in": "r²SCAN", "starting_structure": "a measured one from the Crystallography Open Database"}, "ground_state": {"method": "r²SCAN", "program": "dft", "energy_above_hull_meV_per_atom": 0, "magnetic_order": "none"}, "notes_on_the_results": {"notes": ["The zone's boundary is listed only where a wave doubles the cell. The softest mode there has 79% of its kinetic energy on Tl and 18% on S, and moves the atoms mostly perpendicular to c. Tl moves furthest."]}, "run_times": {"this_property": ["r²SCAN single point (24 atoms, 4×4×4 k-mesh): 26 s on 4 vCPUs (AMD EPYC).", "r²SCAN single point, 66 runs: from 13 s (24 atoms, 4×4×4 k-mesh) to 39 s (48 atoms, 32 k-points) on 16 vCPUs (AMD EPYC), summing to 30 min.", "r²SCAN DFPT permittivity and Born charges with their ground state (24 atoms, 50 k-points, further k-points of its own for the field's response): 25 s on 16 vCPUs (AMD EPYC).", "phonopy, phonon spectrum and thermal properties from given force constants (24 atoms): 4 s on 4 vCPUs (AMD EPYC).", "phonopy, phonon density of states from given force constants (24 atoms): 2 s on 4 vCPUs (AMD EPYC).", "phonopy, phonon dispersion from given force constants (24 atoms): 2 s on 4 vCPUs (AMD EPYC).", "Together these used 8.2 vCPU-hours."]}}